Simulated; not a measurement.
{"formula": "C14H12Fe2N2O6", "space_group": "P2_1/c", "property": "effective masses", "method": {"name": "r²SCAN+rVV10 without spin–orbit coupling or phonons, as the bare bands' conductivity masses, averaged over each edge's carriers at 300 K", "program": "The DFT code and BoltzTraP2 26.3.1"}, "notes": ["A carrier's mass is the harmonic mean over directions.", "The distance to the next band is the least at one k-point, among the states within 0.1 eV of the edge.", "A density-of-states mass gives the effective density of states at 300 K, and can lie under the conductivity mass where a band isn't parabolic.", "Values are capped at 50 mₑ. A heavier mass is only rough, and the interpolation's noise can make it far too light.", "Coordinates of k are in the reciprocal axes of the conventional cell.", "The remaining notes are on the crystal's structure and ground state.", "In a crystal of molecules, the gap in r²SCAN+rVV10 was typically 35 to 45% narrower than by G₀W₀ in our tests."], "caution": "Some of these results are doubtful; see the notes after them.", "structure": {"cell": {"a": 6.933, "b": 13.381, "c": 10.131, "beta": 124.08}, "sites": [["N", "4e", 0.0414, 0.0479, 0.4981], ["H", "4e", 0.0511, 0.669, 0.1455], ["H", "4e", 0.1753, 0.0099, 0.2643], ["H", "4e", 0.1911, 0.0511, 0.1051], ["H", "4e", 0.2362, 0.1362, 0.252], ["H", "4e", 0.4361, 0.5916, 0.3576], ["H", "4e", 0.3874, 0.552, 0.0436], ["Fe", "4e", 0.3382, 0.0883, 0.6999], ["C", "4e", 0.1079, 0.5972, 0.1292], ["C", "4e", 0.1619, 0.1429, 0.7579], ["C", "4e", 0.2688, 0.0593, 0.2326], ["C", "4e", 0.3427, 0.5616, 0.2379], ["C", "4e", 0.4175, 0.1732, 0.6051], ["C", "4e", 0.4028, 0.6153, 0.6177], ["C", "4e", 0.4745, 0.5384, 0.1706], ["O", "4e", 0.0409, 0.1754, 0.7913], ["O", "4e", 0.2302, 0.6352, 0.5005], ["O", "4e", 0.4839, 0.226, 0.5491]], "relaxed_in": "r²SCAN+rVV10", "starting_structure": "a measured one from the Crystallography Open Database"}, "values": {"electron_mass_mₑ": 7.6, "electron_masses_by_direction_mₑ": {"at 14° from the normal to the ab plane": 3.2, "at 14° from a": 13, "along b": "over 50"}, "electron_density_of_states_mass_mₑ": 9.3, "effective_density_of_conduction_states_at_300_K_per_cm3": 7.1e+20, "conduction_bottom_at": "zone-boundary point k = (0, 0, 0.5)", "distance_to_the_next_conduction_band_eV": 0.0, "hole_mass_mₑ": 24, "hole_masses_by_direction_mₑ": {"along b": 18, "at 8° from the normal to the bc plane": 24, "at 8° from c": 35}, "hole_density_of_states_mass_mₑ": 12, "effective_density_of_valence_states_at_300_K_per_cm3": 1e+21, "valence_top_at": "zone-boundary point k = (0.5, 0, 0)", "distance_to_the_next_valence_band_eV": 0.0}, "ground_state": {"method": "r²SCAN+rVV10", "program": "dft", "energy_above_hull_meV_per_atom": 323, "magnetic_order": "none"}, "notes_on_the_results": {"notes": ["Electrons, whose edge lies at the zone-boundary point k = (0, 0, 0.5): 3.25 mₑ at 14° from the normal to the ab plane, 12.8 at 14° from a and 120 along b, with a harmonic mean of 7.61. Their density-of-states mass, with all bands and valleys, is 9.26 mₑ. Two bands meet at the edge, to within 5 meV.", "HSE06 puts the valence top at Γ, so the holes' masses may differ from these.", "A check of the slopes at some points suggests that the interpolation makes the holes about 7% too light.", "The remaining notes are on the crystal's structure and ground state.", "Its volume ends 9% smaller and its cell's c ends 6% shorter than in the measured structure from which it began. The calculation leaves out thermal and zero-point expansion."], "on_the_method": {"known_error": "We have no test on crystals of molecules or on bands as narrow as its electrons' and holes', whose masses depend strongly on the functional, and whose real carriers often hop as small polarons."}}, "run_times": {"this_property": ["r²SCAN+rVV10 single point with band energies, 6 runs (72 atoms, 20 k-points): from 8 s (bands at 1 k-point) to 4.6 min (bands at 320 k-points) on 16 vCPUs (Intel Xeon), summing to 11 min.", "BoltzTraP2, band interpolation and Boltzmann transport (72 atoms, 10 bands, 212 irreducible k-points): 4 s on 4 vCPUs (Intel Xeon).", "Together these used 3.0 vCPU-hours."]}}